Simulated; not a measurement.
{"formula": "CsBeF3", "space_group": "Pnma", "property": "band gap", "method": {"name": "HSE06, without phonons or spin–orbit coupling, but for the values that name the coupling", "program": "dft"}, "notes": ["HSE06's band edges were sought on its k-mesh, at points where the ground state's bands lie at or near their edges, and where its own levels pointed to a narrower gap. So a place that symmetry doesn't fix is usually taken from those bands, and is only rough.", "Coordinates of k are in the reciprocal axes of the conventional cell."], "values": {"band_gap_eV": 8.92, "gap_type": "indirect", "valence_top_at": "near k = (0.02, 0.46, 0.06)", "conduction_bottom_at": "Γ", "least_direct_gap_eV": 8.99, "least_direct_gap_at": "Γ", "band_gap_with_spin_orbit_eV": 8.91}, "structure": {"cell": {"a": 4.823, "b": 6.047, "c": 12.523}, "sites": [["Cs", "4c", 0.2336, 0.25, 0.105], ["Be", "4c", 0.3192, 0.25, 0.8203], ["F", "4c", 0.1411, 0.25, 0.7135], ["F", "8d", 0.2366, 0.5392, 0.382]], "relaxed_in": "r²SCAN", "starting_structure": "a measured one from the Crystallography Open Database"}, "ground_state": {"method": "r²SCAN", "program": "dft", "energy_above_hull_meV_per_atom": 0, "band_gap_eV": 7.66, "magnetic_order": "none"}, "notes_on_the_results": {"notes": ["The gap with spin–orbit coupling is HSE06's, less the 0.01 eV that the coupling takes from the gap in r²SCAN on this structure."], "on_the_method": {"known_error": "In our tests on 19 halides to which it gave over 6 eV, HSE06 was 2 eV narrower than the measured gap on average."}}, "run_times": {"this_property": ["HSE06 single point with band energies (20 atoms, 18 k-points, bands at 7 k-points): 26 s on 16 vCPUs (AMD EPYC).", "r²SCAN+SOC single point with band energies (20 atoms, 24 k-points, with a search for the band edges over many further k-points): 19 s on 16 vCPUs (AMD EPYC).", "Together these used 12 vCPU-minutes.", "Of these, the runs added for a study of the band edges with spin–orbit coupling (methods run: r²SCAN+SOC) used 5.1 vCPU-minutes.", "A calculation may also rest on runs that weren't added for it."]}}